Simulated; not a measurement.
{"formula": "Rb2ReCl4F2", "space_group": "C2/m", "property": "refractive index and optical absorption", "method": {"name": "r²SCAN+rVV10 by independent particles, moved to HSE06's gap, without excitons, local fields, phonons or spin–orbit coupling", "program": "dft", "known_error": "We have no test on magnets, and in our tests on 54 other crystals with direct gaps over 1.2 eV, it missed the refractive index measured below the gap by 3% on average."}, "notes": ["In a magnet one shift for all transitions is crude, and those within an ion's own shell, which colour many such crystals, are missing. If p, d or f levels of Re form a band edge, spin–orbit coupling mixes them, which can brighten a weak or forbidden transition, though not one that parity forbids, and can shrink the spread between polarisations.", "Spin–orbit coupling, which is left out, may change the gap and this spectrum.", "The onsets share the error of HSE06's gap. In our one test on a magnet of a 4d or 5d metal HSE06's gap was about 2 eV wider than the measured one, and in 44 magnetic insulators of 3d metals it missed by 0.7 eV on average.", "The remaining notes are on the crystal's structure and ground state.", "Without a U, the gap in r²SCAN+rVV10 of a compound with moments on an open d shell can be several times too narrow.", "With spin–orbit coupling a gap in r²SCAN+rVV10 is usually too narrow, so it needn't be nearer the real one than the gap without.", "The magnetic orders were compared without spin–orbit coupling, which is strong on Re, and can change which is lowest.", "r²SCAN+rVV10 can choose the wrong magnetic order, or give one to a crystal that really has none."], "values": {"refractive_index_at_long_wavelengths": 1.76, "electronic_permittivity": 3.09, "refractive_index_at_589_nm": 1.79, "refractive_index_at_589_nm_by_polarisation": {"at 50° from a": 1.67, "at 39° from c": 1.84, "nearly perpendicular to the ac plane": 1.86}, "birefringence_at_long_wavelengths": 0.163, "birefringence_at_589_nm": 0.189, "abbe_number": 26, "onset_of_direct_absorption_at_1_per_μm_eV": 3.05, "onset_above_band_gap_eV": 0.11, "onset_of_direct_absorption_at_10_per_μm_eV": 3.5, "direct_absorption_at_589_nm_per_μm": 0, "efficiency_of_an_ideal_solar_cell_0.5_μm_thick_by_direct_absorption_percent": 2.2}, "structure": {"cell": {"a": 11.199, "b": 6.866, "c": 5.605, "beta": 101.25}, "sites": [["Rb", "4i", 0.3308, 0, 0.6744], ["Re", "2a", 0, 0, 0], ["Cl", "8j", 0.0947, 0.2446, 0.8058], ["F", "4i", 0.1411, 0, 0.2687]], "relaxed_in": "r²SCAN+rVV10", "starting_structure": "a calculated one from the Alexandria database"}, "ground_state": {"method": "r²SCAN+rVV10", "program": "dft", "energy_above_hull_meV_per_atom": 41, "magnetic_order": "antiferromagnetic"}, "notes_on_the_results": {"notes": ["Every transition is moved up by 1.22 eV, which makes the least direct gap 2.95 eV, as in HSE06. That is also its band gap, to within 0.02 eV.", "The transition across r²SCAN+rVV10's least direct gap is forbidden or nearly so: its Kane energy 2|p|²/m is under 0.01 eV. The first transition at that point whose mean Kane energy is 1 eV or more lies 2.51 eV higher.", "Some polarisation reaches 1 per μm at 3.01 eV, and each has done so by 3.61 eV. But they don't all reach it at once until 5.63 eV.", "Up to 10 eV, the mean ε₂, smoothed by 0.1 eV, has 6 peaks, of which the lowest in energy and the most prominent are 0.57 at 3.6 eV, 1.8 at 5.4 eV, 3.1 at 7.9 eV and 2.4 at 9.4 eV.", "Sunlight (AM1.5G) offers 2.2 mA/cm² above the band gap of 2.94 eV, of which a film 500 nm thick on a mirror, with no reflection at its front, absorbs 0.9. With only the radiative loss of a perfect absorber with that gap, a film's efficiency would be 2.2%."]}, "run_times": {"this_property": ["HSE06 single point with band energies (18 atoms, 18 k-points, bands at 6 k-points, spin-polarised): 41 s on 16 vCPUs (Intel Xeon).", "r²SCAN+rVV10 single point with independent-particle optics (18 atoms, 126 k-points, 164 bands, k·p interpolation between the k-points, spin-polarised): 2.4 min on 16 vCPUs (Intel Xeon).", "r²SCAN+rVV10 single point with independent-particle optics (18 atoms, 126 k-points, 1 k-point for the optics, 41 empty bands, spin-polarised): 63 s on 16 vCPUs (AMD EPYC).", "Together these used 66 vCPU-minutes."]}}